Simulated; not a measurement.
{"formula": "In2HfF6", "space_group": "P-3m1", "property": "dielectric response", "method": {"name": "r²SCAN perturbation theory for the field, and r²SCAN+rVV10 finite displacements for the vibrations, at 0 K", "program": "dft", "known_error": "In our tests against measurements, in r²SCAN, electronic permittivities under 5, in transition metals' compounds, were typically 10% off (4 crystals), and static ones from 20 to 40 were 16% off (20, mostly measured at room temperature)."}, "notes": ["The indices and the reflectance, at normal incidence, hold well below the gap and above the vibrations, and the polarisability is by Clausius and Mossotti's relation. A single permittivity is a mean over directions, and the single index and the reflectance follow from the mean electronic permittivity. The principal indices are listed lowest first, and the birefringence is their spread.", "Tensors have x along a and y in the plane of a and b, and a Born tensor is that of the atom at its site's listed position, with a row for each direction of the field.", "The listed frequencies are harmonic, at Γ and transverse, with each degenerate set given once. Stability away from Γ wasn't calculated.", "The values leave out spin–orbit coupling.", "The remaining notes are on the crystal's structure and ground state.", "The gap of a halide in r²SCAN+rVV10 is typically 25 to 35% too narrow, by our tests."], "caution": "The crystal's structure or ground state is in some doubt; see the notes after the results.", "structure": {"cell": {"a": 6.083, "c": 4.861}, "sites": [["In", "2d", "1/3", "2/3", 0.5746], ["Hf", "1a", 0, 0, 0], ["F", "6i", 0.1567, 0.8433, 0.234]], "relaxed_in": "r²SCAN+rVV10", "starting_structure": "a calculated one from the Alexandria database"}, "values": {"static_permittivity": 29.4, "electronic_permittivity": 3.34, "ionic_permittivity": 26.1, "refractive_index": 1.83, "principal_refractive_indices": [1.735, 1.874, 1.874], "birefringence": 0.139, "reflectance_below_the_gap": 0.086, "electronic_polarisability_Å3_per_formula_unit": 16.3, "static_permittivity_tensor": [[37.2, 0, 0], [0, 37.2, 0], [0, 0, 14.0]], "electronic_permittivity_tensor": [[3.51, 0, 0], [0, 3.51, 0], [0, 0, 3.01]], "born_charges_e": [{"site": "In", "mean": 2.01, "tensor": [[2.06, 0, 0], [0, 2.06, 0], [0, 0, 1.91]]}, {"site": "Hf", "mean": 5.3, "tensor": [[5.31, 0, 0], [0, 5.31, 0], [0, 0, 5.29]]}, {"site": "F", "mean": -1.55, "tensor": [[-1.78, 0.36, -0.94], [0.36, -1.36, 0.54], [-0.85, 0.49, -1.52]]}], "infrared_active_frequencies_cm-1": [53, 98, 133, 154, 181, 434, 435], "permittivity_that_each_adds": [20.5, 2.79, 0.29, 0.37, 0.68, 0.51, 0.94], "other_optical_frequencies_cm-1": [48, 51, 66, 79, 134, 200, 236, 456, 583], "highest_polar_longitudinal_frequency_cm-1": 546}, "ground_state": {"method": "r²SCAN+rVV10", "program": "dft", "energy_above_hull_meV_per_atom": 69, "magnetic_order": "none"}, "notes_on_the_results": {"notes": ["Of the 26.1 that the ions add to the mean permittivity, 20.5 comes from the vibration at 53 cm⁻¹ (kinetic energy 52% In, 37% F and 12% Hf) and 2.79 from that at 98 cm⁻¹ (49% In and 42% F). The polar vibrations' mean frequency, weighted by what each adds and taken over inverse squares, is 59 cm⁻¹.", "The lowest optical vibration's kinetic energy is 92% F, and the highest one's 100% F.", "The structure's symmetry forbids piezoelectricity.", "The remaining notes are on the crystal's structure and ground state.", "Started from a learned potential's guess instead, DFT relaxes the crystal into another form, with space group P-3m1 and 20.07 Å³ per atom, which is 3 meV per atom lower.", "Another structure of this formula, one from Alexandria in space group C2/m, lies 6 meV per atom below the crystal."]}, "run_times": {"this_property": ["r²SCAN+rVV10 finite-difference Γ-point phonons with their ground state (9 atoms, 80 k-points): 12 s on 16 vCPUs (AMD EPYC).", "r²SCAN DFPT permittivity and Born charges with their ground state (9 atoms, 80 k-points, further k-points of its own for the field's response): 11 s on 4 vCPUs (AMD EPYC).", "Together these used 3.9 vCPU-minutes."]}}